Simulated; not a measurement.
{"formula": "TiV4Ir5", "space_group": "Pmma", "property": "Mössbauer parameters", "of": {"nucleus": "193Ir"}, "method": {"name": "r²SCAN", "program": "dft", "known_error": "These runs use the DFT code's usual PAW data, as the ground state did."}, "notes": ["The hyperfine field rests on the calculated magnetic order, leaves out its orbital and dipolar parts, which can be as large, and isn't given as a value. It has hardly been tested at this nucleus, and may be several times off.", "Spin–orbit coupling is left out, which can move the gradients at and beside Ir. In our tests it moved some heavy elements' by next to nothing, and Bi's in Bi₂Se₃ by over half.", "The gradients are those of the magnetic state, whose order, uneven filling of the orbitals or slight distortion can give a site a gradient or an asymmetry that the structure's symmetry forbids.", "Where the asymmetry is near 1, the signs and Vzz's axis say little.", "The remaining notes are on the crystal's structure and ground state.", "r²SCAN can give a metal moments that are too large, or that the real one lacks, and can choose the wrong order."], "caution": "Some of these results are doubtful; see the notes after them.", "structure": {"cell": {"a": 4.013, "b": 17.713, "c": 7.839}, "sites": [["Ti", "2e", 0.25, 0, 0.1004], ["Ti", "2e", 0.25, 0, 0.6494], ["V", "4k", 0.25, 0.1998, 0.5973], ["V", "4k", 0.25, 0.2006, 0.1553], ["V", "4k", 0.25, 0.3971, 0.1089], ["V", "4k", 0.25, 0.4015, 0.6385], ["Ir", "2f", 0.25, 0.5, 0.3751], ["Ir", "2f", 0.25, 0.5, 0.876], ["Ir", "4k", 0.25, 0.0936, 0.3748], ["Ir", "4k", 0.25, 0.1141, 0.8762], ["Ir", "4k", 0.25, 0.2896, 0.8758], ["Ir", "4k", 0.25, 0.307, 0.3753]], "relaxed_in": "r²SCAN", "starting_structure": "a calculated one from the Alexandria database"}, "values": {"sites": {"Ir1": {"isomer_shift_mm_per_s": 0.99, "quadrupole_splitting_mm_per_s": 2.48, "Vzz_1e21_V_per_m2": 15.7, "asymmetry": 0.38, "Vzz_axis": "along b", "contact_hyperfine_field_T": null}, "Ir2": {"isomer_shift_mm_per_s": 1.45, "quadrupole_splitting_mm_per_s": 0.2, "Vzz_1e21_V_per_m2": 1.14, "asymmetry": 0.97, "contact_hyperfine_field_T": null}, "Ir3": {"isomer_shift_mm_per_s": 1.42, "quadrupole_splitting_mm_per_s": 1.7, "Vzz_1e21_V_per_m2": 11.0, "asymmetry": 0.07, "Vzz_axis": "at 36° to its shortest bond (to V)", "contact_hyperfine_field_T": null}, "Ir4": {"isomer_shift_mm_per_s": 1.3, "quadrupole_splitting_mm_per_s": 1.05, "Vzz_1e21_V_per_m2": 6.5, "asymmetry": 0.53, "Vzz_axis": "at 58° to its shortest bond (to V)", "contact_hyperfine_field_T": null}, "Ir5": {"isomer_shift_mm_per_s": 1.1, "quadrupole_splitting_mm_per_s": 0.88, "Vzz_1e21_V_per_m2": 5.68, "asymmetry": 0.13, "Vzz_axis": "at 57° to its shortest bond (to V)", "contact_hyperfine_field_T": null}, "Ir6": {"isomer_shift_mm_per_s": 1.37, "quadrupole_splitting_mm_per_s": 0.75, "Vzz_1e21_V_per_m2": 4.84, "asymmetry": 0.16, "Vzz_axis": "at 32° to its shortest bond (to V)", "contact_hyperfine_field_T": null}}, "mean_isomer_shift_mm_per_s": 1.28}, "ground_state": {"method": "r²SCAN", "program": "dft", "energy_above_hull_meV_per_atom": 50, "magnetic_order": "ferrimagnetic", "kind_of_order_is_decided_in_this_method": false}, "notes_on_the_results": {"notes": ["The parameters are for atoms at rest. Velocities are for the γ ray of 73 keV. The splitting has the sign of eQVzz, for the ground level's tabulated quadrupole moment Q of +751 mb (Stone, IAEA, INDC(NDS)-0833, 2021). A site's number counts its element's sites in the structure's order.", "At Ir1 the calculation gives a contact hyperfine field of −21.6 T, counted as positive along the crystal's net spin moment.", "At Ir2, a coarser mesh of k-points changes the quadrupole splitting by 0.03 mm/s.", "At Ir2 the asymmetry is so near 1 that the quadrupole splitting and Vzz have no sign.", "At Ir2 the calculation gives a contact hyperfine field of +1.3 T, counted as positive along the crystal's net spin moment.", "At Ir3 the calculation gives a contact hyperfine field of −4.1 T, counted as positive along the crystal's net spin moment.", "At Ir4 the calculation gives a contact hyperfine field of −11.3 T, counted as positive along the crystal's net spin moment.", "At Ir5 the calculation gives a contact hyperfine field of −1.0 T, counted as positive along the crystal's net spin moment.", "At Ir6, a coarser mesh of k-points changes the quadrupole splitting by 0.05 mm/s.", "At Ir6 the calculation gives a contact hyperfine field of −11.2 T, counted as positive along the crystal's net spin moment.", "By Löwdin's projections in the DFT code, Ir1's d orbitals hold 7.96 electrons, and dxy + dx²−y² − (dxz + dyz)/2 − dz² is −0.02, with z along the axis of Vzz; Ir3's d orbitals hold 7.96 electrons, and dxy + dx²−y² − (dxz + dyz)/2 − dz² is −0.01, with z along the axis of Vzz; Ir4's d orbitals hold 7.95 electrons, and dxy + dx²−y² − (dxz + dyz)/2 − dz² is −0.01, with z along the axis of Vzz. These counts move charge from anions to cations, so they compare only between sites with like neighbours, and to about 0.03 electron. A positive imbalance makes Vzz more positive, but uneven p orbitals, which aren't counted, often outweigh it.", "The isomer shift is against Ir metal, from the density at the nucleus by a straight line that is fitted to the measured shifts of 7 sites. So few sites make the known error itself unsure, and five of them are complex ions, which we calculated in salts of our own choice.", "The remaining notes are on the crystal's structure and ground state.", "The crystal's relaxation began in space group P4/mmm with 10 atoms in the primitive cell, and didn't keep that symmetry.", "The magnetic order is undecided, since the lowest states are too close to rank with confidence.", "Against the structure on which the magnetic orders were first compared, the lowest one's relaxation strains the crystal by up to 1.8% and shifts atoms by up to 0.24 Å."]}, "run_times": {"this_property": ["r²SCAN single point with electric field gradients (40 atoms, 180 k-points, spin-polarised): 12 min on 16 vCPUs (Intel Xeon).", "r²SCAN single point with electric field gradients on a coarser k-mesh as a check (40 atoms, 100 k-points, spin-polarised): 3.4 min on 16 vCPUs (Intel Xeon).", "r²SCAN single point (40 atoms, 200 k-points, spin-polarised): 6.9 min on 16 vCPUs (AMD EPYC).", "Together these used 5.9 vCPU-hours."]}}